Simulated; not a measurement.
{"material": "amorphous SiO₂/largely crystalline HfO₂ with an oxide layer of 75% Sc and 25% P", "family": "dipole layers between amorphous silica and largely crystalline hafnia", "design": {"dopant": "P", "codopant": "Sc", "share": 75}, "added_cations_1e14_per_cm2": {"P": 1.81, "Sc": 5.44}, "method": "Learned potentials made this structure. NEP89 quenched the two films, and PET-MAD relaxed them, and then, with every mass set to 25 u, melted the middle of the stack at 5000 K, held it at 3200 K for 4.5 ps, cooled it to 1400 K in 9 ps and then to 100 K, and relaxed it. r²SCAN at 500 eV (PAW, Γ point, dipole correction) then relaxed it for up to 12 steps, towards 0.12 eV/Å. Atoms tagged 0 stayed where the potentials put them, and those tagged 2 moved as one body. The undoped stacks' and crystalline oxides' values were calculated beforehand in the DFT code, with the same PAW files. A threshold shift is the vacuum step of a blank, which is the same stack with a layer of HfO₂, less this stack's. In trials with P alone, no chain of bonds joined the silica to the hafnia in 3 of 16 cells. The shift of such a cell is that of two separate faces with the oxide between them, and not of a bonded gate stack.", "check_against_measurements": "This method missed its check: for six elements, differences between mean shifts were 0.32 V off, where 0.25 was allowed and predicting no change gives 0.44. That supports a large change's direction, and not its size. The other quantities are unchecked. No measured shift was compared for P. Measured with Sc alone, in other stacks: −0.05 V for a whole film of its oxide, with fixed charge taken out (Adachi et al., ECS Transactions 11(4), 157, 2007).", "limits": "There is no silicon channel, gate metal or fixed charge, and the layer was put at the interface by hand. The potentials have no explicit long-range electrostatics. PET-MAD's energies favour large dipoles more than r²SCAN's do, so it probably exaggerates differences between layers. The slab's free faces can set its gap. The melt's height is fixed by an assumed volume for each oxide, which the added thickness mostly repeats.", "note": "This is one small glass. Its step scatters from glass to glass by 0.6 to 1.2 V, depending on the layer, so only the mean of many is a prediction. A state's shares are as the DFT code divides it among the atoms, and another division would give other shares.", "zero_of_the_shifts": "The blank only adds HfO₂ to HfO₂, which should shift nothing, yet its vacuum step lies 0.26 ± 0.05 V from that of the stack with no layer, for an unknown cause. So the zero of these shifts is unsure by about that much, and those from the blank were mostly more negative than the measured ones. This layer's mean shift is negative from the blank and positive from the stack with no layer, so the calculation doesn't show which way it moves a threshold.", "threshold_shift_of_all_cells_V": {"mean": -0.219, "standard_error": 0.077, "cells": 128, "mean_from_the_stack_with_no_layer": 0.046}, "r2SCAN": {"vacuum_step_hafnia_less_silica_eV": -1.483, "slab_gap_eV": 3.807, "highest_filled_state_shares": {"Si": 0.0, "O": 0.93, "Hf": 0.04, "Sc": 0.02, "P": 0.0}, "lowest_empty_state_shares": {"Si": 0.01, "O": 0.21, "Hf": 0.02, "Sc": 0.76, "P": 0.0}, "threshold_shift_V": -0.118, "largest_force_left_eV_per_angstrom": 0.11, "dopants": {"P": {"effective_coordination_number": 3.94, "oxygen_bond_angstrom": 1.54, "share_of_its_oxygens_on_Si": 0.0, "share_of_its_oxygens_on_Hf": 0.5}, "Sc": {"effective_coordination_number": 4.87, "oxygen_bond_angstrom": 2.091, "share_of_its_oxygens_on_Si": 0.22, "share_of_its_oxygens_on_Hf": 0.65}}, "Si_O_Si_bridges": 46, "oxygens_on_one_Si": 4, "O_O_bonds": 0}, "structure_from_the_learned_potentials": {"cell_angstrom": [10.5, 10.5, 29.0], "elements": "Si Si Si Si O Si O O O O O O O O Si O Si O O O O Si Si O Si O Si Si O Si O Si O O Si O O Si Si O Si O O O Si O Si O O O O O O O O Si O O O Si O O O O O O Si O O O Si O O O O Hf Hf Hf O O Hf O Hf O Hf O O Hf O O Hf Hf O O Hf Hf O O Hf Hf O O O O Hf O O Hf O Hf O O Hf O O O O O O O Hf O O O O Hf Hf O O O O O Hf Hf O O O O O O O O Hf Hf Sc P O O O P O O Sc O O O Sc Sc O Sc O Sc O O O O", "tags": "1011010101001010100110011001000000101001000111001101111100101101010111101222222221111221111221211111112211122121212122121112112122111222121222221111111111111111111111", "positions_angstrom": [[5.79, 1.166, 10.956], [0.029, 0.477, 6.21], [3.302, 0.581, 12.473], [1.432, 0.99, 9.882], [0.359, 4.674, 5.571], [10.119, 3.47, 10.616], [9.82, 3.483, 7.593], [5.999, 8.888, 15.672], [0.684, 6.24, 7.78], [7.256, 8.844, 12.445], [0.181, 1.954, 5.558], [3.672, 9.9, 7.862], [10.382, 7.325, 10.122], [10.15, 7.222, 5.582], [4.772, 3.843, 9.516], [7.643, 7.976, 5.66], [10.342, 6.032, 9.137], [6.54, 6.491, 7.458], [8.519, 3.264, 5.29], [5.192, 10.495, 9.985], [1.495, 8.153, 12.082], [5.299, 6.483, 8.47], [2.772, 0.63, 7.261], [2.5, 0.786, 11.075], [8.11, 9.751, 11.403], [7.267, 3.893, 7.512], [9.726, 9.904, 8.731], [3.312, 5.157, 11.848], [4.418, 3.445, 7.961], [9.18, 8.419, 6.086], [9.658, 9.838, 5.411], [4.358, 3.107, 6.391], [4.987, 6.878, 5.379], [2.139, 1.494, 8.489], [0.292, 5.194, 12.81], [1.559, 10.446, 6.418], [3.597, 9.473, 12.651], [0.732, 6.16, 6.15], [6.57, 6.749, 5.87], [5.29, 8.011, 9.037], [3.713, 6.039, 6.042], [9.44, 8.628, 7.705], [3.912, 6.239, 7.646], [5.628, 2.61, 10.193], [4.347, 9.312, 9.24], [3.762, 6.757, 11.791], [8.556, 4.02, 8.467], [9.779, 0.637, 7.655], [7.29, 0.726, 11.438], [10.003, 6.617, 12.62], [2.232, 6.563, 5.649], [0.406, 2.093, 10.442], [5.598, 5.265, 9.494], [9.637, 9.246, 11.931], [8.651, 3.275, 9.906], [10.48, 7.877, 11.661], [7.074, 5.351, 5.219], [8.817, 5.601, 8.79], [10.004, 3.893, 12.186], [9.993, 3.36, 5.982], [0.407, 4.704, 9.902], [4.82, 1.291, 12.316], [3.708, 4.437, 5.694], [0.619, 10.102, 9.56], [3.584, 1.677, 6.302], [1.723, 5.256, 12.11], [7.146, 3.866, 5.888], [3.504, 4.293, 10.441], [3.162, 8.757, 10.182], [8.479, 9.776, 9.782], [3.054, 8.229, 11.712], [5.812, 2.971, 5.657], [2.711, 1.472, 13.696], [0.718, 6.621, 23.728], [7.722, 6.621, 23.721], [4.221, 0.002, 22.25], [5.97, 2.667, 23.351], [7.721, 0.004, 22.252], [5.97, 4.137, 21.958], [9.473, 6.666, 21.765], [9.47, 2.666, 23.358], [3.853, 2.244, 19.057], [2.292, 5.474, 16.12], [6.156, 3.015, 18.467], [4.2, 3.334, 17.4], [5.972, 6.665, 21.765], [9.471, 4.138, 21.967], [2.582, 6.494, 19.481], [3.044, 6.94, 17.521], [0.718, 5.403, 20.12], [9.567, 5.838, 15.965], [7.721, 5.252, 22.248], [7.717, 3.814, 23.778], [9.027, 3.112, 19.058], [0.721, 5.254, 22.253], [7.616, 4.366, 18.481], [4.365, 5.464, 20.039], [7.509, 5.585, 20.028], [0.463, 4.035, 18.59], [2.475, 0.83, 19.551], [4.277, 0.096, 20.223], [8.486, 7.501, 15.98], [2.467, 1.418, 21.768], [2.47, 9.39, 21.967], [9.576, 1.148, 19.564], [0.937, 2.214, 19.118], [3.473, 8.855, 15.949], [0.719, 0.004, 22.254], [5.972, 1.414, 21.768], [5.597, 7.023, 19.746], [2.467, 6.668, 21.77], [6.196, 3.776, 14.587], [4.221, 5.253, 22.249], [4.65, 5.108, 16.765], [4.222, 6.619, 23.724], [3.359, 6.404, 14.855], [9.47, 9.389, 21.962], [4.221, 3.812, 23.776], [5.991, 10.38, 18.035], [5.971, 9.386, 21.961], [5.811, 1.198, 19.53], [8.275, 8.272, 19.101], [7.703, 0.562, 20.1], [0.72, 1.372, 23.729], [2.382, 4.583, 18.178], [9.663, 7.046, 19.62], [2.47, 2.666, 23.354], [8.379, 10.071, 15.576], [7.719, 9.063, 23.778], [0.717, 9.064, 23.779], [0.92, 7.773, 19.026], [6.033, 7.314, 17.821], [4.723, 7.186, 16.087], [2.469, 7.917, 23.355], [4.221, 9.061, 23.778], [0.721, 3.814, 23.781], [0.542, 4.839, 14.385], [7.721, 1.371, 23.727], [10.165, 1.4, 15.463], [4.22, 1.37, 23.723], [2.471, 4.139, 21.965], [9.47, 1.417, 21.771], [5.971, 7.915, 23.351], [9.47, 7.915, 23.351], [7.384, 8.859, 17.376], [6.992, 4.983, 14.974], [3.937, 7.965, 19.802], [9.432, 5.631, 18.124], [7.513, 4.841, 16.494], [9.684, 0.128, 16.18], [4.001, 4.269, 12.978], [2.7, 10.382, 17.852], [1.814, 8.623, 17.085], [4.657, 1.834, 16.107], [0.769, 6.808, 16.248], [0.298, 9.606, 16.201], [4.329, 2.821, 14.185], [4.496, 10.384, 16.636], [8.377, 5.148, 14.323], [7.444, 8.376, 14.42], [0.627, 10.491, 20.159], [0.96, 2.831, 15.008], [9.295, 0.46, 17.671], [2.748, 3.454, 15.662], [6.275, 6.357, 14.801], [0.241, 3.988, 16.6]]}, "structure_after_r2SCAN": {"cell_angstrom": [10.5, 10.5, 29.0], "elements": "Si Si Si Si O Si O O O O O O O O Si O Si O O O O Si Si O Si O Si Si O Si O Si O O Si O O Si Si O Si O O O Si O Si O O O O O O O O Si O O O Si O O O O O O Si O O O Si O O O O Hf Hf Hf O O Hf O Hf O Hf O O Hf O O Hf Hf O O Hf Hf O O Hf Hf O O O O Hf O O Hf O Hf O O Hf O O O O O O O Hf O O O O Hf Hf O O O O O Hf Hf O O O O O O O O Hf Hf Sc P O O O P O O Sc O O O Sc Sc O Sc O Sc O O O O", "tags": "1011010101001010100110011001000000101001000111001101111100101101010111101222222221111221111221211111112211122121212122121112112122111222121222221111111111111111111111", "positions_angstrom": [[5.766, 1.153, 10.942], [0.029, 0.477, 6.21], [3.262, 0.514, 12.404], [1.414, 0.958, 9.848], [0.359, 4.674, 5.571], [10.106, 3.421, 10.558], [9.82, 3.483, 7.593], [5.955, 8.691, 15.378], [0.684, 6.24, 7.78], [7.152, 8.708, 12.199], [0.181, 1.954, 5.558], [3.672, 9.9, 7.862], [10.376, 7.306, 10.108], [10.15, 7.222, 5.582], [4.772, 3.847, 9.501], [7.643, 7.976, 5.66], [10.344, 6.014, 9.127], [6.54, 6.491, 7.458], [8.519, 3.264, 5.29], [5.17, 10.485, 9.976], [1.463, 8.166, 12.053], [5.299, 6.483, 8.47], [2.772, 0.63, 7.261], [2.508, 0.749, 11.0], [8.052, 9.715, 11.332], [7.267, 3.893, 7.512], [9.726, 9.904, 8.731], [3.262, 5.154, 11.756], [4.418, 3.445, 7.961], [9.18, 8.419, 6.086], [9.658, 9.838, 5.411], [4.358, 3.107, 6.391], [4.987, 6.878, 5.379], [2.139, 1.494, 8.489], [0.288, 5.17, 12.695], [1.559, 10.446, 6.418], [3.588, 9.427, 12.592], [0.732, 6.16, 6.15], [6.57, 6.749, 5.87], [5.291, 8.009, 9.034], [3.713, 6.039, 6.042], [9.44, 8.628, 7.705], [3.912, 6.239, 7.646], [5.599, 2.607, 10.205], [4.337, 9.298, 9.23], [3.755, 6.737, 11.707], [8.556, 4.02, 8.467], [9.779, 0.637, 7.655], [7.252, 0.694, 11.439], [9.976, 6.591, 12.588], [2.232, 6.563, 5.649], [0.366, 2.027, 10.417], [5.614, 5.258, 9.486], [9.565, 9.207, 11.91], [8.622, 3.251, 9.89], [10.449, 7.865, 11.64], [7.074, 5.351, 5.219], [8.817, 5.601, 8.79], [10.034, 3.83, 12.126], [9.993, 3.36, 5.982], [0.389, 4.65, 9.841], [4.77, 1.252, 12.292], [3.708, 4.437, 5.694], [0.622, 10.058, 9.547], [3.584, 1.677, 6.302], [1.673, 5.34, 11.942], [7.146, 3.866, 5.888], [3.466, 4.315, 10.345], [3.127, 8.734, 10.134], [8.46, 9.814, 9.739], [3.022, 8.194, 11.658], [5.812, 2.971, 5.657], [2.594, 1.373, 13.595], [0.627, 6.3, 23.369], [7.63, 6.299, 23.362], [4.13, -0.319, 21.891], [5.879, 2.345, 22.992], [7.63, -0.317, 21.893], [5.879, 3.816, 21.599], [9.382, 6.344, 21.406], [9.379, 2.345, 22.998], [3.757, 2.006, 18.795], [2.232, 5.3, 15.805], [6.063, 2.783, 18.19], [4.094, 3.166, 17.185], [5.881, 6.343, 21.406], [9.38, 3.816, 21.608], [2.49, 6.253, 19.151], [3.006, 6.746, 17.217], [0.621, 5.119, 19.789], [9.511, 5.657, 15.717], [7.63, 4.93, 21.889], [7.626, 3.493, 23.419], [8.949, 2.807, 18.711], [0.63, 4.932, 21.894], [7.559, 4.074, 18.139], [4.278, 5.15, 19.654], [7.421, 5.268, 19.69], [0.379, 3.752, 18.257], [2.391, 0.57, 19.212], [4.195, -0.189, 19.862], [8.417, 7.307, 15.743], [2.376, 1.096, 21.409], [2.378, 9.069, 21.608], [9.48, 0.841, 19.187], [0.848, 1.914, 18.718], [3.425, 8.653, 15.626], [0.628, -0.317, 21.895], [5.881, 1.093, 21.409], [5.521, 6.707, 19.403], [2.376, 6.347, 21.411], [6.208, 3.589, 14.211], [4.13, 4.931, 21.89], [4.585, 4.894, 16.442], [4.131, 6.298, 23.365], [3.289, 6.245, 14.558], [9.378, 9.067, 21.603], [4.13, 3.49, 23.417], [5.916, 10.178, 17.68], [5.88, 9.065, 21.602], [5.716, 0.949, 19.201], [8.19, 8.002, 18.824], [7.617, 0.262, 19.745], [0.629, 1.05, 23.37], [2.283, 4.376, 17.867], [9.594, 6.778, 19.304], [2.379, 2.345, 22.995], [8.35, 9.845, 15.117], [7.628, 8.741, 23.419], [0.626, 8.743, 23.42], [0.846, 7.519, 18.73], [5.966, 7.118, 17.504], [4.678, 6.996, 15.789], [2.378, 7.595, 22.996], [4.13, 8.74, 23.419], [0.63, 3.493, 23.422], [0.601, 4.75, 14.227], [7.63, 1.05, 23.368], [10.096, 1.192, 15.148], [4.129, 1.048, 23.364], [2.38, 3.817, 21.606], [9.379, 1.096, 21.412], [5.88, 7.593, 22.992], [9.378, 7.594, 22.992], [7.328, 8.655, 17.094], [6.971, 4.793, 14.659], [3.88, 7.665, 19.531], [9.349, 5.373, 17.822], [7.426, 4.624, 16.182], [9.622, -0.119, 15.789], [3.863, 4.186, 12.86], [2.65, 10.164, 17.498], [1.763, 8.415, 16.743], [4.604, 1.694, 15.868], [0.7, 6.627, 16.025], [0.26, 9.39, 15.807], [4.29, 2.728, 14.031], [4.436, 10.204, 16.284], [8.368, 4.984, 14.048], [7.387, 8.159, 14.138], [0.541, 10.207, 19.8], [0.908, 2.63, 14.726], [9.172, 0.114, 17.292], [2.654, 3.261, 15.458], [6.233, 6.154, 14.49], [0.09, 3.716, 16.297]]}, "run_times": ["melt and quench of 2 cells with the learned potential PET-MAD, 64 runs (166 atoms): 2,189 to 5,757 s each on 4 vCPUs (AMD EPYC, Intel Xeon).", "r²SCAN relaxation, 128 runs (166 atoms): 149 to 872 s each on 16 vCPUs (AMD EPYC, Intel Xeon).", "HSE06 single point, 4 runs (166 atoms): 520 to 951 s each on 16 vCPUs (AMD EPYC, Intel Xeon)."]}